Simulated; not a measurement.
{"formula": "Cu6FeSnS8", "space_group": "F-43m", "property": "orbital make-up of the electronic states", "method": {"name": "r²SCAN, with Löwdin's projections of the states", "program": "our DFT code", "known_error": "In our tests on 61 crystals, our DFT code and VASP agreed within 0.05 eV on a centre and 1 point on a share nine times in ten, but another choice of orbitals often changes a share by 10 to 60% of itself, and typically moves a centre by 0.1 eV, or by 0.3 for an early metal's d and 0.7 for a metal's p."}, "notes": ["Our DFT code projects the states on free atoms' orbitals, made orthogonal by Löwdin's method, and our own script averages over energy, so counts and shares are approximate.", "A shell's centre is the mean energy of the middle 80% of its filled states, over all its element's atoms, and its marks are the means around their 10% and 90% points. Its count includes its share of the bonds, so a formally empty shell has one too.", "Energies are from the Fermi level, and states are counted down to −12 eV, or −17 for Sn 5s, Sn 5p and S 3p. A shell may have gaps between its marks, so its centre is a mean and needn't be a level. Weight in a distant band can pull a mark far out, and the centre too.", "Densities of states are of both spins, and are converged to about 5%, except beside narrow peaks and in dips. Those at the Fermi level are averaged over about 0.1 eV, so beside a steep edge they take in its tail.", "The rest of the states lies in shells that aren't named, such as most elements' outer s, or in no orbital, as between the atoms. Most metals' empty p shells aren't projected on, so their neighbours' counts and shares take in part of that weight.", "These states are calculated without spin–orbit coupling, which would split Sn 5p.", "The remaining notes are on the crystal's structure and ground state.", "Without a U, r²SCAN can turn an insulating sulfide or selenide with moments into a metal, as r²SCAN did GaV₄S₈ in our tests, though most such metals had no gap in HSE06 either.", "r²SCAN can give a metal moments that are too large, or that the real one lacks, and can choose the wrong order."], "values": {"filled_shells": {"Cu 3d": {"electrons_per_atom": 9.6, "centre_eV": -2.27, "lower_mark_eV": -4.1, "upper_mark_eV": -0.8}, "Fe 3d": {"electrons_per_atom": 6.2, "centre_eV": -3.87, "lower_mark_eV": -5.5, "upper_mark_eV": -1.0}, "Sn 5s": {"electrons_per_atom": 1.2, "centre_eV": -8.88, "lower_mark_eV": -14.5, "upper_mark_eV": -4.4}, "Sn 5p": {"electrons_per_atom": 2.0, "centre_eV": null, "lower_mark_eV": null, "upper_mark_eV": -1.7}, "S 3p": {"electrons_per_atom": 4.8, "centre_eV": -3.71, "lower_mark_eV": -5.6, "upper_mark_eV": -0.6}}, "states_at_the_fermi_level_per_eV_per_atom": 0.56, "mean_states_per_eV_per_atom_in_ranges_from_the_fermi_level": {"−1.5 to 0 eV": 1.0, "−0.3 to 0 eV": 0.81, "0 to 0.3 eV": 0.33, "0 to 1.5 eV": 0.28}, "shares_at_the_fermi_level_percent": {"S 3p": 50, "Cu 3d": 42, "Fe 3d": 4, "the rest": 4}, "states_at_the_fermi_level_per_eV_per_atom_of_its_element": {"Cu 3d": 0.62, "Fe 3d": 0.36, "Sn 5s": 0.006, "Sn 5p": 0.034, "S 3p": 0.56}}, "structure": {"cell": {"a": 10.567}, "sites": [["Cu", "24f", 0.2439, 0, 0], ["Fe", "4c", 0.25, 0.25, 0.25], ["Sn", "4d", 0.75, 0.75, 0.75], ["S", "16e", 0.1263, 0.1263, 0.1263], ["S", "16e", 0.6182, 0.6182, 0.6182]], "relaxed_in": "r²SCAN", "starting_structure": "a calculated one, made by putting other elements into a structure from the Materials Project or the Crystallography Open Database and relaxing it with the learned potential PET-OMat"}, "ground_state": {"method": "r²SCAN", "program": "our DFT code", "energy_above_hull_meV_per_atom": 12, "magnetic_order": "ferromagnetic"}, "notes_on_the_results": {"notes": ["Part of Sn 5p lies far down, among the s bands, which pull its lower mark down to −13.7 eV, and can pull its centre too, which comes out at −6.40 eV, so neither is given as a value.", "Within 1.5 eV of the Fermi level the density of states, per eV and atom and averaged over about 0.1 eV, is highest (1.36) at −1.25 eV. It stays above half of that from −2.63 to −0.03 eV, which reaches beyond those 1.5 eV. Within 1.5 eV of the Fermi level it is lowest (0.18) at +0.55 eV."]}, "run_times": {"this_property": ["Our DFT code, r²SCAN single point with density of states (16 atoms, 6×6×6 k-mesh, 11×11×11 k-mesh for the density of states, spin-polarised): 78 s on 16 vCPUs (AMD EPYC)."]}}